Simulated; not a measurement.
{"formula": "SrBi2Ta2O9", "space_group": "Aea2", "property": "Pockels effect", "method": {"name": "r²SCAN perturbation theory for χ⁽²⁾, the Raman tensors, the Born charges and the vibrations at Γ, in a clamped cell at 0 K and at low optical frequency", "program": "The DFT code, with our own scripts for combining those by Veithen, Gonze and Ghosez's formula", "known_error": "In our tests of χ⁽²⁾, from which the electrons' part follows, on 17 crystals with gaps over 1.5 eV in r²SCAN, a main entry was typically 15% from the one measured with infrared light and at worst 3 times it, in NaNO₂, and small entries were far rougher."}, "notes": ["The electrons' response keeps r²SCAN's own gap, which is about 2.9 eV on its k-mesh, though a mesh can miss the band edges. The electrons' part of r doesn't rest on the vibrations, and is given for its own best directions.", "Where a cation has a lone pair, as Pb, Bi and Sn can, r²SCAN can greatly overstate the polar distortion, as it did in PbTiO₃ and Sn₂P₂S₆.", "The tests that give the known error had no compound of Bi.", "The values leave out spin–orbit coupling."], "values": {"largest_r_pm_per_V": null, "largest_n3r_pm_per_V": null, "largest_n3r_over_the_permittivity_along_the_field_pm_per_V": null, "largest_electrons_part_pm_per_V": 1.03, "refractive_indices_for_light_polarised": {"along a": 2.265, "along b": 2.24, "along c": 2.274}}, "measured": ["Measured on SrBi2Ta2O9 (Cmc21): refractive index 2.25 (film, at 1064 nm)."], "structure": {"cell": {"a": 5.554, "b": 25.159, "c": 5.585}, "sites": [["Sr", "4a", 0, 0, 0], ["Bi", "8b", -0.0065, 0.2003, 0.1081], ["Ta", "8b", -0.0004, 0.0833, 0.5016], ["O", "4a", 0, 0, 0.4866], ["O", "8b", -0.0113, 0.158, 0.477], ["O", "8b", 0.2384, 0.076, 0.2304], ["O", "8b", 0.2405, 0.4256, 0.2508], ["O", "8b", 0.2545, 0.2499, 0.8035]], "relaxed_in": "r²SCAN", "starting_structure": "a calculated one from the Open Quantum Materials Database"}, "ground_state": {"method": "r²SCAN", "program": "dft", "energy_above_hull_meV_per_atom": 5, "magnetic_order": "none"}, "notes_on_the_results": {"notes": ["No r is given. A vibration at Γ is imaginary, at 49i cm⁻¹, so in r²SCAN the crystal would distort, unless zero-point motion or heat holds it. The ions' response is given only at a minimum. That vibration's kinetic energy is 93% O. Moving the atoms along the vibration at 49i cm⁻¹ would lower the space group to Pc.", "The remaining notes are on the crystal's structure and ground state.", "The crystal lies 5 meV per atom above another structure of this formula, a measured one (COD 1525918) in space group Cmc2_1.", "Without spin–orbit coupling, a wide gap in r²SCAN of an oxide of Bi is typically within about 10% of the measured edge of absorption."]}, "run_times": {"this_property": ["r²SCAN DFPT Raman tensors and χ⁽²⁾ with their ground state (28 atoms, 4×4×4 k-mesh, 5×5×5 k-mesh for the density and further k-points of its own for the field's response): 7.0 min on 16 vCPUs (AMD EPYC).", "r²SCAN DFPT Γ-point phonons, permittivity and Born charges with their ground state (28 atoms, 48 k-points, further k-points of its own for the field's response): 3.2 min on 16 vCPUs (AMD EPYC).", "Together these used 2.7 vCPU-hours."]}}